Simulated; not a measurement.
{"formula": "FeAsO2Cl", "space_group": "P2_1/m", "property": "orbital make-up of the electronic states", "method": {"name": "r²SCAN+U (U = 2.5 eV on Fe), with Löwdin's projections of the states", "program": "our DFT code", "known_error": "In our tests on eleven compounds of Cr to Ni, VASP's U, which acts on other orbitals than our DFT code's, gave the d states 1 to 9 points more of the valence edge, in one made the lowest empty state another band's, and moved the d states' centre up by up to 0.4 eV and the anion's p down by up to 0.6 in the five where those were compared, while another choice of orbitals often changes a share by 10 to 60% of itself."}, "notes": ["Our DFT code projects the states on free atoms' orbitals, made orthogonal by Löwdin's method, and our own script averages over energy, so counts and shares are approximate.", "A shell's centre is the mean energy of the middle 80% of its filled states, over all its element's atoms, and its marks are the means around their 10% and 90% points. Its count includes its share of the bonds, so a formally empty shell has one too.", "What a shell has below the lowest energy that is counted, as in the 2s bands of N, O and F, is left out, so its count can be short.", "Energies are from the valence-band top, and states are counted down to −12 eV, or −17 for As 4s. A shell may have gaps between its marks, so its centre is a mean and needn't be a level. Weight in a distant band can pull a mark far out, and the centre too.", "The U lowers the filled states of the shell that it acts on and raises the empty ones, so these figures depend on its size.", "The shares of the highest filled and the lowest empty state are means over any states that are degenerate with them. Those within 0.3 eV can differ, since a flatter band nearby can outweigh that state.", "The rest of the states lies in shells that aren't named, such as most elements' outer s, or in no orbital, as between the atoms. Most metals' empty p shells aren't projected on, so their neighbours' counts and shares take in part of that weight.", "The remaining notes are on the crystal's structure and ground state.", "In our tests on oxides, the gap in r²SCAN with a U missed measured ones by 0.5 eV on average, and was about as often too wide as too narrow.", "r²SCAN+U can choose the wrong magnetic order, or give one to a crystal that really has none."], "caution": "The crystal's structure or ground state is in some doubt; see the notes after the results.", "structure": {"cell": {"a": 5.906, "b": 3.782, "c": 7.025, "beta": 105}, "sites": [["Fe", "2e", 0.1951, 0.25, 0.4459], ["As", "2e", 0.149, 0.25, 0.9036], ["O", "2e", 0.9578, 0.25, 0.08], ["O", "2e", 0.9614, 0.25, 0.6522], ["Cl", "2e", 0.5461, 0.25, 0.3154]], "relaxed_in": "r²SCAN+U (U = 2.5 eV on Fe)", "starting_structure": "a calculated one from the Alexandria database"}, "values": {"filled_shells": {"Fe 3d": {"electrons_per_atom": 6.2, "centre_eV": -3.88, "lower_mark_eV": -5.9, "upper_mark_eV": -0.8}, "As 4s": {"electrons_per_atom": 1.5, "centre_eV": -7.91, "lower_mark_eV": -11.6, "upper_mark_eV": -1.2}, "As 4p": {"electrons_per_atom": 1.7, "centre_eV": -4.71, "lower_mark_eV": -7.5, "upper_mark_eV": -1.2}, "O 2p": {"electrons_per_atom": 5.0, "centre_eV": -4.38, "lower_mark_eV": -8.2, "upper_mark_eV": -1.8}, "Cl 3p": {"electrons_per_atom": 5.6, "centre_eV": -3.2, "lower_mark_eV": -5.1, "upper_mark_eV": -1.6}}, "shares_within_0.3_eV_of_the_valence_band_top_percent": {"Fe 3d": 55, "O 2p": 21, "Cl 3p": 11, "As 4s": 6, "As 4p": 5, "the rest": 2}, "shares_within_0.3_eV_of_the_conduction_band_bottom_percent": {"Fe 3d": 88, "As 4p": 4, "O 2p": 2, "Cl 3p": 1, "the rest": 4}, "shares_of_the_highest_filled_state_percent": {"Fe 3d": 45, "O 2p": 27, "Cl 3p": 12, "As 4p": 8, "As 4s": 8, "the rest": 2}, "shares_of_the_lowest_empty_state_percent": {"Fe 3d": 81, "As 4p": 9, "O 2p": 2, "the rest": 7}}, "ground_state": {"method": "r²SCAN+U", "program": "our DFT code", "energy_above_hull_meV_per_atom": 77, "magnetic_order": "antiferromagnetic"}, "notes_on_the_results": {"notes": ["The remaining notes are on the crystal's structure and ground state.", "The electrons with a U may settle in several states, and this is the lowest that a search found in this cell."]}, "run_times": {"this_property": ["Our DFT code, r²SCAN+U single point with density of states (20 atoms, 80 k-points, 640-point k-mesh for the density of states, spin-polarised): 4.4 min on 16 vCPUs (Intel Xeon)."]}}